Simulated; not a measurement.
{"formula": "Co2ZnGa", "space_group": "P4/mmm", "property": "optical response and colour of a metal", "method": {"name": "r²SCAN", "program": "dft", "known_error": "In our tests on 21 metals, its reflectance near 633 nm missed the measured one by 4 percentage points in the median, but by 19 to 28 in copper, TiN and AuAl₂, and in an earlier test by 38 in VN."}, "notes": ["The spectrum is that of independent particles, without local fields or spin–orbit coupling. The free electrons' damping isn't calculated, but taken as 0.1 eV. The transitions between bands are smeared by 0.1 eV, and their lifetimes, which would smooth peaks and dips, are left out.", "A reflectance is a flat surface's at normal incidence, and the colour is that of its mirror reflection in daylight. They and ε are means over polarisations. The film is free-standing and has that mean ε, and the sunlight is AM1.5G. The sphere is far smaller than the wavelength, and a value for a range is a mean over photon energy.", "These are the figures of the magnetic order that is given, and can change much with that order. The plasma energy and colour can be far off if the moments are false.", "The lowest plasmon is taken as the first energy at which ε₁ rises through zero with an ε₂ under 2, or under 5 if that zero is sharp. The strongest peak of energy loss can lie far higher. Over 8 eV ε₁ often grazes zero, so the plasmon can be many eV wide, and another zero could have counted. Its energy hasn't been tested against measurement.", "The remaining notes are on the crystal's structure and ground state.", "r²SCAN puts the magnetic metals Cr, Fe and Co too low in energy beside many of their compounds, so one that has been made can seem unstable, most of all where that element is among its competing phases.", "r²SCAN can give a metal moments that are too large, or that the real one lacks, and can choose the wrong order."], "values": {"unscreened_plasma_energy_of_free_electrons_eV": 3.95, "least_unscreened_plasma_energy_over_polarisations_eV": 3.87, "polarisation_of_plasmon_and_onset": "none, as they are those of the mean ε", "lowest_plasmon_eV": 16.13, "interband_onset_eV": null, "reflectance_percent": {"450 nm": 49, "550 nm": 53, "633 nm": 52, "650 nm": 52}, "permittivity_at_633_nm": {"ε1": 1.8, "ε2": 19}, "interband_ε2": {"0.5 eV": 24, "0.75 eV": 32, "1 eV": 31, "1.25 eV": 28, "1.5 eV": 27, "2 eV": 19, "3 eV": 11, "5 eV": 13}, "colour_CIELAB": {"L*": 77, "a*": -2, "b*": 4, "C*": 4}, "sunlight_absorbed_by_an_opaque_piece_percent": 45, "daylight_through_a_10_nm_film_percent": 23, "width_of_hyperbolic_range_eV": 0.0, "absorption_of_a_small_sphere_in_water_um2_per_um3": {"400 to 700 nm": 17, "700 to 1350 nm": 5.2}, "mean_interband_ε2_from_800_to_2500_nm": 29}, "structure": {"cell": {"a": 3.966, "c": 2.992}, "sites": [["Co", "2e", 0, 0.5, 0.5], ["Zn", "1a", 0, 0, 0], ["Ga", "1c", 0.5, 0.5, 0]], "relaxed_in": "r²SCAN", "starting_structure": "a calculated one from the Open Quantum Materials Database"}, "ground_state": {"method": "r²SCAN", "program": "dft", "energy_above_hull_meV_per_atom": 57, "magnetic_order": "antiferromagnetic"}, "notes_on_the_results": {"notes": ["The free electrons' plasma energy is 3.95 eV (4.0 across c and 3.9 along c). The mean ε₁ first rises through zero at 0.65 eV, but with an ε₂ of 35 that is too damped to count as a plasmon. The lowest zero that is sharp, or has little loss, is the plasmon at 16.13 eV.", "Up to 8 eV, the mean ε₂ of the transitions between bands has local peaks of 33 at 0.9 eV and 15 at 5.1 eV. It is already over 1 at 0.3 eV, the lowest energy that is looked at, so no onset is given. A clear window, in which it stays under 1 just above the plasmon, is looked for only where the plasmon lies under 5 eV.", "At 633 nm, by axis, ε is −0.27 + 17i across c and 5.8 + 23i along c.", "Between 0.5 and 5 eV, a small sphere of it in water absorbs with its most prominent peak at 3.76 eV, where its cross-section for each volume is 44 μm² per μm³ and ε is −1.1 + 6.3i for the polarisation that absorbs most. The sphere's plasmon needs ε₁ near −3.5 and a small ε₂.", "From 2.21 eV to 3.86 eV, ε₁ is negative for one polarisation and positive for another, and that is the widest of several such stretches. But to count as hyperbolic it has to be larger in size than ε₂ in both, and no such range is 0.05 eV wide. Within that stretch it comes nearest at 3.75 eV, where ε is 1.3 + 7.5i across c and −1.2 + 6.4i along c.", "The remaining notes are on the crystal's structure and ground state.", "Another structure of this formula, one from the Materials Project in space group I4/mmm, lies 8 meV per atom below the crystal."]}, "run_times": {"this_property": ["r²SCAN single point with independent-particle optics (4 atoms, 4,608 k-points, 2,304-point k-mesh for the optics, 57 bands, k·p interpolation between the k-points, spin-polarised): 72 s on 16 vCPUs (Intel Xeon)."]}}